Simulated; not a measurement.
{"formula": "Ca2ZnSb", "space_group": "Amm2", "property": "optical response and colour of a metal", "method": {"name": "r²SCAN+rVV10", "program": "dft", "known_error": "In our tests on 21 metals, its reflectance near 633 nm missed the measured one by 4 percentage points in the median, but by 19 to 28 in copper, TiN and AuAl₂, and in an earlier test by 38 in VN."}, "notes": ["The spectrum is that of independent particles, without local fields or spin–orbit coupling. The free electrons' damping isn't calculated, but taken as 0.1 eV. The transitions between bands are smeared by 0.1 eV, and their lifetimes, which would smooth peaks and dips, are left out.", "A reflectance is a flat surface's at normal incidence, and the colour is that of its mirror reflection in daylight. They and ε are means over polarisations. The film is free-standing and has that mean ε, and the sunlight is AM1.5G. The sphere is far smaller than the wavelength, and a value for a range is a mean over photon energy. The dip is the lowest clear local minimum from 390 to 750 nm, and its place is only rough.", "The lowest plasmon is taken as the first energy at which ε₁ rises through zero with an ε₂ under 2, or under 5 if that zero is sharp. The strongest peak of energy loss can lie far higher. Over 8 eV ε₁ often grazes zero, so the plasmon can be many eV wide, and another zero could have counted. Its energy hasn't been tested against measurement."], "caution": "Some of these results are doubtful; see the notes after them.", "structure": {"cell": {"a": 4.355, "b": 4.452, "c": 11.342}, "sites": [["Ca", "2a", 0, 0, 0], ["Ca", "2b", 0.5, 0, 0.2786], ["Zn", "2a", 0, 0, 0.7235], ["Sb", "2b", 0.5, 0, 0.5648]], "relaxed_in": "r²SCAN+rVV10", "starting_structure": "a calculated one from the Alexandria database"}, "values": {"unscreened_plasma_energy_of_free_electrons_eV": 2.59, "least_unscreened_plasma_energy_over_polarisations_eV": 1.03, "polarisation_of_plasmon_and_onset": "along b", "lowest_plasmon_eV": 12.5, "interband_onset_eV": null, "reflectance_percent": {"450 nm": 34, "550 nm": 46, "633 nm": 45, "650 nm": 43}, "permittivity_at_633_nm": {"ε1": 14, "ε2": 18}, "dip_in_reflectance": {"wavelength_nm": 430, "reflectance_percent": 33}, "interband_ε2": {"0.5 eV": 3.7, "0.75 eV": 2.9, "1 eV": 3.5, "1.25 eV": 5.5, "1.5 eV": 6.8, "2 eV": 20, "3 eV": 10, "5 eV": 6.8}, "colour_CIELAB": {"L*": 73, "a*": -3, "b*": 12, "C*": 12}, "sunlight_absorbed_by_an_opaque_piece_percent": 57, "daylight_through_a_10_nm_film_percent": 28, "width_of_hyperbolic_range_eV": 0.88, "absorption_of_a_small_sphere_in_water_um2_per_um3": {"400 to 700 nm": 15, "700 to 1350 nm": 7.2}, "mean_interband_ε2_from_800_to_2500_nm": 4.3}, "ground_state": {"method": "r²SCAN+rVV10", "program": "dft", "energy_above_hull_meV_per_atom": 114, "magnetic_order": "none"}, "notes_on_the_results": {"notes": ["The free electrons' plasma energy is 2.59 eV (1.0 along a, 4.2 along b and 1.1 along c). The plasmon is given for light polarised along b, where the crystal conducts best. That polarisation's ε₁ first rises through zero at 1.32 eV, but with an ε₂ of 2.7 that is too damped to count as a plasmon. With such a loss a zero counts only if its width is under a fifth of its energy, and this one's width is 0.31 eV. The lowest zero that is sharp, or has little loss, is the plasmon at 12.50 eV.", "Up to 8 eV, the mean ε₂ of the transitions between bands has local peaks of 21 at 2.0 eV and 12 at 3.4 eV. For light polarised along b, the ε₂ of the transitions between bands is already over 1 at 0.3 eV, the lowest energy that is looked at, so no onset is given. A clear window, in which it stays under 1 just above the plasmon, is looked for only where the plasmon lies under 5 eV.", "At 633 nm, by axis, ε is 17 + 31i along a, 10 + 7.7i along b and 14 + 17i along c. Depending on the polarisation, it reflects 56% along a, 34% along b and 46% along c, a contrast of 22 points.", "Between 0.5 and 5 eV, a small sphere of it in water absorbs with its most prominent peak at 1.16 eV, where its cross-section for each volume is 17 μm² per μm³ and ε is −3.3 + 2.6i for the polarisation that absorbs most. By 5 eV that cross-section has risen further, to 67. The sphere's plasmon needs ε₁ near −3.5 and a small ε₂.", "From 0.3 eV, the lowest energy that is looked at, to 1.18 eV the crystal is hyperbolic: ε₁ is negative for one polarisation and positive for another, and in both larger in size than ε₂. The loss matters least at 0.72 eV, where ε is 14 + 3.3i along a, −26 + 6.0i along b and 15 + 5.0i along c. Its upper end is set by the negative ε₁, and just beyond it ε is −2.6 + 2.6i along b.", "Its free electrons move almost only along one direction. Such a metal often opens a gap by a Peierls distortion, which needs a larger cell or less symmetry than the relaxation allows."]}, "run_times": {"this_property": ["r²SCAN+rVV10 single point with independent-particle optics (4 atoms, 576 k-points, 288-point k-mesh for the optics, 65 bands, k·p interpolation between the k-points): 68 s on 4 vCPUs (Intel Xeon)."]}}